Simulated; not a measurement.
{"film": "amorphous In–Ga oxide (In:Ga = 1:5)", "defect": "one H in an oxygen vacancy", "method": "Plane-wave PAW DFT in VASP 6.6.1, with the potentials In_d, Ga_d_GW, Zn, O and H, at 450 eV, in a periodic amorphous cell of about 72 metal atoms, made self-consistent at the one k-point (¼, ¼, ¼). Each run begins with a rough one in PBEsol, which in a charged cell gives a BRMIX warning, as it starts from neutral atoms. Every run is a single point at a structure that r²SCAN relaxed in our DFT code, in a cell that a learned potential had quenched. A defect's structure is a minimum from a search about one site. It needn't be the lowest there, nor its charge the stable one. The cell has one defect for about 100 O, and a uniform background cancels any charge. Its O are matched to the perfect film's by the least movement, which also names any vacant site, and a distance from the defect is from the nearest of that site and its H. r²SCAN and LAK are meta-GGAs, and HSE06 is a screened hybrid. A quadrupole coupling, as NMR sees it, is C_Q = eQV_zz/h, where V_zz is the largest principal value in size of the electric field gradient at the nucleus, with the atoms at rest and no spin. η is that tensor's asymmetry, from 0 to 1, and near 1 the sign of C_Q means little. Q is 2.85783 for ²H, −25.58 for ¹⁷O, 772 for ¹¹⁵In, 107 for ⁷¹Ga and 122 for ⁶⁷Zn, in mb (Pyykkö, Mol. Phys. 116, 1328, 2018), the last good to 8%. The cores are frozen, so their polarisation is left out. The atoms described are any H, any hydroxyl's O, the nearest metal to any H on metal and, where electrons are trapped, the nearby metal or pair of metals whose spheres gain most s electrons in r²SCAN. Beside an H, those must also match the metals that hold the electrons in our DFT code. If that leaves no O or no metal, the most changed one is added, which is that within 4 Å whose 1s level the defect moves most, up or down. In, Ga and Zn count as bonded to O within 2.65, 2.35 and 2.5 Å, and to H within 2.45, 2.2 and 2.25, and H to O within 1.3.", "film's_making": "The film is modelled by 8 cubic, periodic and stoichiometric cells of 180 atoms, with no surface and no hydrogen of their own. A learned potential cooled each from a melt, at 10 K/ps from 1,900 to 700 K, at no pressure. r²SCAN relaxed the cells to zero pressure, though a cube keeps a shear stress of about 1 GPa, and aged them: it put a vacancy (neutral, and +2) or a proton at each O, or a hydride beside each metal atom, relaxed, undid that and relaxed again, and kept any form that was over 0.04 eV lower with no O–O or metal–metal bond. A wider search can still find lower ones. A sputtered or ALD film isn't made so, and its structure may differ.", "known_errors": "Against PySCF's r²SCAN with all electrons in 11 small molecules, the gradients at In, Ga and Zn were on average 10 to 12% too small with the usual potentials, and 2 to 4% with semicore ones, which free the next s and p shells. With either they were about 4% too small at O, and 3% too large at H. In four cells of amorphous InGaZnO₄, semicore potentials raised In's by 10%, Ga's by 9% and Zn's by 4%. No value here is corrected for that. In five defects' cells with the usual potentials, a cutoff of 600 eV or four k-points moved an element's in r²SCAN by under 1% on average. No larger cell was tried, and no second code has repeated a film.", "lab_check": "Against seven measured couplings of Zn, Ga and O in crystalline oxides and hydroxides, r²SCAN's median miss was 20%, which misses our bar of 15%, LAK's 20% and HSE06's 18%. r²SCAN's were 20 to 26% too small at three Ga, 43% at the one Zn, and up to 17% too large at three O. With semicore potentials, which we tried afterwards, its median miss was 18%. We found none at In or H, or in a film.", "series": "Quadrupole couplings: single H atoms in oxygen vacancies in amorphous In–Ga oxide (In:Ga = 1:5)", "cell": {"name": "cell 7, site 80", "atoms_with_no_defect": "In12 Ga60 O108", "side_Å": 12.94, "film's_density_g/cm³": 5.5}, "charge": "+1", "hydrogen_is": "H on metal", "metals_about_the_vacant_site_in_the_perfect_film": "Ga3", "atoms_within_4_Å_of_the_defect_or_described_below,_by_their_numbers_in_this_cell,_xyz_in_Å": "the vacant site: 0.46 0.87 -0.44; H 179: 0.00 0.00 0.00; Ga 17: 0.37 -0.77 1.44; Ga 69: -1.40 0.69 -0.78; O 155: -0.65 1.72 -2.15; Ga 23: 0.56 2.92 -1.31; O 131: -2.21 -0.86 -1.19; O 135: 0.53 0.68 2.55; O 136: -0.21 3.38 0.29; O 119: 2.21 2.58 -1.95; O 78: 2.24 2.98 0.56; O 150: -2.29 1.80 0.36; O 72: -0.93 -1.86 2.14; O 171: 1.86 -1.83 1.49; O 105: 0.56 -0.42 -3.18; Ga 45: 0.87 3.31 1.90; Ga 24: 2.33 -0.62 -2.88; O 124: 3.11 -1.34 -1.40; Ga 21: -0.13 1.13 -3.97; O 161: 0.14 -3.65 0.18; O 132: 3.96 0.61 0.94; Ga 41: -2.04 3.78 0.19; O 95: -0.37 -3.05 -2.42; Ga 61: -2.07 -2.29 -2.42", "about_this_form": ["The film doesn't go back once this defect is undone, so its changes include a lasting rearrangement."], "nuclei": [{"nucleus": "²H of atom 179", "is": "an H on metal", "neighbours_(and_how_many_O_each_metal_has)": "Ga at 1.67 Å (3 O), Ga at 1.75 Å (3 O); nearest O at 2.66 and 2.69 Å", "C_Q_MHz": {"r²SCAN": 0.083, "LAK": 0.086, "HSE06": 0.086}, "η": {"r²SCAN": 0.19, "LAK": 0.19, "HSE06": 0.19}}, {"nucleus": "¹⁷O of atom 171", "is": "the most changed O within 4 Å", "neighbours_(and_how_many_O_each_metal_has)": "Ga at 1.83 Å (3 O), Ga at 1.90 Å (4 O), In at 2.15 Å (5 O)", "from_the_defect_Å": 3.0, "in_the_perfect_film": "Ga at 1.86 Å (5 O), Ga at 1.93 Å (5 O), In at 2.10 Å (5 O)", "moved_from_there_Å": 0.35, "in_the_perfect_film_in_r²SCAN": {"C_Q_MHz": 4.58, "η": 0.76}, "C_Q_MHz": {"r²SCAN": 4.37, "LAK": 4.16, "HSE06": 4.5}, "η": {"r²SCAN": 0.68, "LAK": 0.67, "HSE06": 0.69}}, {"nucleus": "⁷¹Ga of atom 17", "is": "the nearest metal to an H on metal", "neighbours": "O at 1.83, 1.83 and 1.84 Å; H at 1.67 Å; nearest metal Ga at 2.98 Å", "from_the_defect_Å": 1.67, "in_the_perfect_film": "O at 1.86, 1.89, 1.98, 1.99 and 2.00 Å; nearest metal Ga at 3.17 Å", "moved_from_there_Å": 1.84, "in_the_perfect_film_in_r²SCAN": {"C_Q_MHz": -15.4, "η": 0.92}, "C_Q_MHz": {"r²SCAN": 12.1, "LAK": 12.2, "HSE06": 12.9}, "η": {"r²SCAN": 0.9, "LAK": 0.88, "HSE06": 0.86}}], "other_atoms_within_4_Å": {"columns": "the atom (and its neighbours), its distance from the defect in Å, C_Q in MHz in the perfect film in r²SCAN, the same here in r²SCAN, LAK and HSE06, and η here in r²SCAN", "rows": ["Ga 69 (3 O and 1 H, was 4 O) 1.75 16.8 24.1 24.1 25.5 0.58", "O 155 (Ga3, was Ga4) 2.21 -2.52 5.35 5.10 5.49 0.37", "Ga 23 (4 O, was 5 O) 2.22 20.5 -22.9 -23.1 -23.7 0.12", "O 131 (InGa2) 2.66 5.08 5.20 4.76 5.45 0.75", "O 135 (InGa2) 2.69 -4.13 3.53 3.31 3.67 0.78", "O 136 (Ga3) 2.70 4.85 5.49 5.19 5.67 0.34", "O 119 (Ga3) 2.88 5.20 4.67 4.32 4.87 0.68", "O 78 (Ga3) 2.93 4.03 4.43 4.07 4.62 0.40", "O 150 (Ga3) 2.94 4.46 -4.89 -4.64 -5.03 0.88", "O 72 (InGa2) 2.99 -3.99 4.39 4.05 4.60 0.91", "O 105 (Ga3) 3.03 5.05 4.89 4.60 5.01 0.46", "Ga 45 (5 O) 3.40 13.8 11.7 11.8 12.0 0.26", "Ga 24 (4 O) 3.42 -19.1 22.6 22.5 23.4 0.72", "O 124 (Ga3) 3.58 5.32 4.40 4.10 4.54 0.20", "Ga 21 (5 O) 3.59 -15.6 -14.3 -14.4 -14.9 0.54", "O 161 (InGa2) 3.66 6.38 5.79 5.45 5.97 0.07", "O 132 (Ga3) 3.77 3.28 5.39 4.98 5.59 0.53", "Ga 41 (5 O) 3.89 19.1 20.9 20.9 21.5 0.59", "O 95 (Ga3) 3.91 6.21 6.10 5.70 6.28 0.06", "Ga 61 (4 O) 3.92 -19.6 -22.3 -22.3 -23.3 0.29"]}, "run_times": ["r²SCAN ground state, with core levels and field gradients, in VASP, 2 runs (180 atoms): 568 to 742 s each on 16 vCPUs (Intel Xeon).", "LAK ground state, with core levels and field gradients, in VASP (180 atoms): 769 s on 16 vCPUs (AMD EPYC).", "HSE06 ground state, with core levels and field gradients, in VASP (180 atoms): 4,315 s on 16 vCPUs (AMD EPYC)."]}